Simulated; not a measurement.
{"formula": "NaOsO3", "space_group": "Pnma", "property": "the elastic constants, and the bulk, shear and Young's moduli", "method": {"name": "small strains, starting from the crystal as relaxed in r²SCAN+rVV10", "program": "our DFT code", "run_in": "r²SCAN+rVV10", "as_run": ["Our DFT code strained the relaxed crystal, in r²SCAN+rVV10."], "in_general": "The cell is strained slightly along each independent direction, its atoms are relaxed, and the elastic constants are read from the stresses, in the ground state's own method and magnetic order. The moduli are Hill's means for a dense polycrystal at 0 K. They say how a perfect crystal gives at first, and nothing of when it yields or breaks. Our DFT code, VASP or ABINIT gives the forces and stresses, and our own scripts fit the constants to them. Outside our DFT code they also relax the atoms, and they correct VASP's stress for its cutoff."}, "notes": ["Our DFT code strained the relaxed crystal, in r²SCAN+rVV10."], "structure": {"cell": {"a": 5.361, "b": 7.538, "c": 5.292}, "sites": [["Na", "4c", 0.0415, 0.25, 0.4902], ["Os", "4a", 0, 0, 0], ["O", "4c", 0.486, 0.25, 0.5842], ["O", "8d", 0.2072, 0.5427, 0.7054]], "relaxed_in": "r²SCAN+rVV10", "starting_structure": "a calculated one from the Materials Project"}, "values": {"bulk_modulus_in_GPa": 171, "shear_modulus_in_GPa": 100, "Young's_modulus_in_GPa": 251}, "notes_on_the_results": {"notes": ["Elastic constants in GPa (atoms relaxed under strains of about 1%, x along a and y in the plane of a and b): C₁₁ = 307, C₁₂ = 76.5, C₁₃ = 156, C₂₂ = 387, C₂₃ = 58.8, C₃₃ = 270, C₄₄ = 72.6, C₅₅ = 159, C₆₆ = 80.1.", "A polycrystal, by Hill's mean: bulk modulus 171 GPa, shear modulus 99.7 GPa, Young's modulus 251 GPa, Poisson's ratio 0.26."]}, "run_times": {"this_calculation": ["Our DFT code, r²SCAN+rVV10 relaxation in a fixed cell for the elastic constants, 7 runs (20 atoms, 240 k-points, spin-polarised): from 27 s (4 steps) to 69 s (3 steps) on 16 vCPUs, summing to 5.1 min.", "Our DFT code, r²SCAN+rVV10 single point for the elastic constants (20 atoms, 240 k-points, spin-polarised): 17 s on 16 vCPUs (AMD EPYC).", "Together these used 86 vCPU-minutes."]}}